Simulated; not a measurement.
{"formula": "Cs3Na2LaBr9", "space_group": "P-3m1", "property": "relaxed structure and formation energy", "method": {"name": "r²SCAN+rVV10", "program": "dft", "known_error": "On compounds with a large volume per atom in our tests, it missed measured formation enthalpies by 0.06 eV per atom and volumes by 1.7% on average. Its competing phases and elements may have used any of our builds. Put on one zero, their energies agreed within 0.13 meV per atom in nine of ten, but about one magnetic run in fifty ended in another state."}, "notes": ["The hull is built from a list of measured and predicted phases of these elements, in the same method. Most of those were relaxed by a learned potential and then loosely by DFT, which in a few left the potential's cell as it was.", "The states at the Fermi level are averaged over about 0.1 eV.", "A label such as Cs1 counts that element's sites, in the structure's order.", "The formation energy is relative to bcc Cs, bcc Na, double hcp La and solid Br₂.", "Our list of phases has no other structure of this formula, so none was compared.", "Without a U, r²SCAN+rVV10 can turn an insulating oxide or halide with moments into a metal.", "r²SCAN+rVV10 can give a metal moments that are too large, or that the real one lacks, and can choose the wrong order."], "caution": "Some of these results are doubtful; see the notes after them.", "values": {"formation_energy_eV_per_atom": -1.862, "energy_above_hull_meV_per_atom": 86, "cohesive_energy_eV_per_atom": 3.34, "band_gap_eV": 0.0, "states_at_fermi_level_per_eV_per_atom": 0.49, "unenhanced_sommerfeld_coefficient_mJ_per_K2_per_mol_of_atoms": 1.17, "density_g_per_cm3": 3.92, "volume_Å3_per_atom": 36.79, "magnetic_order": "ferromagnetic", "kind_of_order_is_decided_in_this_method": false, "net_moment_μB_per_formula_unit": 1.0, "dimensions_of_bonding": 3, "is_polar": false, "nearest_neighbours_Å": {"Na–Br": 2.82, "La–Br": 2.89, "Cs–Br": 3.97}, "neighbours": {"Cs1": "12 Br (6 at 3.97 and 6 at 4.09 Å) [CsBr₁₂ cuboctahedron]", "Cs2": "12 Br (6 at 3.97, 3 at 4.00 and 3 at 4.14 Å) [CsBr₁₂ cuboctahedron]", "Na": "6 Br at 2.82 Å [NaBr₆ octahedron]", "La": "6 Br at 2.89 Å [LaBr₆ octahedron]", "Br1": "2 Na at 2.82 Å (180° apart) and 4 Cs (2 at 3.97 and 2 at 4.00 Å)", "Br2": "1 Na at 2.82 Å, 1 La at 2.89 Å and 4 Cs (2 at 3.97, 1 at 4.09 and 1 at 4.14 Å)"}, "lowest_mixture_of_other_formulas": [{"formula": "Cs2LaBr5", "space_group": "Pnma", "share_of_atoms": 0.533, "formation_energy_eV_per_atom": -2.219, "structure_is_from": "the Materials Project"}, {"formula": "NaBr", "space_group": "Fm-3m", "share_of_atoms": 0.267, "formation_energy_eV_per_atom": -1.8, "structure_is_from": "the Materials Project"}, {"formula": "CsBr3", "space_group": "Pnma", "share_of_atoms": 0.133, "formation_energy_eV_per_atom": -1.102, "structure_is_from": "the Materials Project"}, {"formula": "CsBr", "space_group": "Pm-3m", "share_of_atoms": 0.067, "formation_energy_eV_per_atom": -2.06, "structure_is_from": "the Materials Project"}], "energy_above_that_mixture_meV_per_atom": 86}, "structure": {"cell": {"a": 7.939, "c": 10.112}, "sites": [["Cs", "1a", 0, 0, 0], ["Cs", "2d", "1/3", "2/3", 0.3241], ["Na", "2d", "1/3", "2/3", 0.8372], ["La", "1b", 0, 0, 0.5], ["Br", "3e", 0.5, 0, 0], ["Br", "6i", 0.17, 0.83, 0.6683]], "relaxed_in": "r²SCAN+rVV10", "before_relaxation": {"source": "a calculated one from the Alexandria database", "space_group": "P-3m1", "cell": {"a": 8.146, "c": 10.427}, "sites": [["Cs", "1a", 0, 0, 0], ["Cs", "2d", "1/3", "2/3", 0.3138], ["Na", "2d", "1/3", "2/3", 0.8342], ["La", "1b", 0, 0, 0.5], ["Br", "3e", 0.5, 0, 0], ["Br", "6i", 0.1672, 0.8328, 0.6652]]}}, "notes_on_the_results": {"notes": ["DFT reaches this structure both by itself and after a learned potential has taken the relaxation's first steps. No distortion of lower symmetry was looked for, except any that an order of spins or orbitals brings, so the crystal may be unstable against one.", "Through its 6 Br, Na shares corners with 3 Na (Na–Br–Na 180°) and 3 La. Through its 6 Br, La shares corners with 6 Na. That count leaves out Cs.", "The magnetic order is undecided, since the lowest states are too close to rank with confidence.", "Its Fermi level lies about 0.1 eV below a gap of about 4.5 eV, with 1 hole between them for every 15 atoms."]}, "run_times": {"relaxation_and_ground_state": ["The learned potential PET-MAD, first guess at the structure, which DFT may not use (15 atoms): 13 s on 4 vCPUs (Intel Xeon).", "r²SCAN+rVV10 single point, 4 runs (15 atoms): from 12 s (36 k-points, light settings) to 44 s (18 k-points, spin-polarised) on 4 vCPUs (Intel Xeon), summing to 1.8 min.", "r²SCAN+rVV10 single point, 5 runs (spin-polarised, light settings): from 10 s (15 atoms, 4×4×4 k-mesh) to 69 s (30 atoms, 18 k-points) on 16 vCPUs (Intel Xeon), summing to 2.4 min.", "r²SCAN+rVV10 relaxation, 5 runs (spin-polarised): from 17 s (15 atoms, 36 k-points, 5 steps) to 44 s (30 atoms, 144 k-points, 2 steps) on 16 vCPUs (Intel Xeon), summing to 2.3 min.", "r²SCAN+rVV10 single point with band energies, 2 runs (15 atoms, 288 k-points, spin-polarised): 35 s (bands at 35 k-points) and 63 s (bands at 84 k-points) on 16 vCPUs (Intel Xeon).", "Together these used 1.8 vCPU-hours."]}}